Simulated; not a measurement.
{"formula": "Si3N4", "space_group": "P6_3/m", "property": "a dopant's or impurity's charge states, levels and formation energy", "of": {"defect": "Pd on Si's site"}, "series": ["Guests on Si's site in Si3N4 (P6_3/m)", "Pd on Si's site in different crystals"], "results": {"r²SCAN": {"method": {"name": "r²SCAN supercell at one k-point, searched from several starting structures in PBEsol, corrected for its size, and set against HSE06's band edges, with the energies of the states that are stable or nearly so from a larger supercell of 168 atoms", "program": "VASP 6.6.1 for the supercells and the alignment of the band edges, and our DFT code for the host's permittivities, gap in HSE06 and competing phases, with our own scripts for the search, the relaxations and the size correction", "known_error": "As it's run here, against 33 measured levels of 4d and 5d metals on a site (21 in Si or Ge), this method was 0.18 eV off on average, or 14% of the gap (35% at worst), and mostly too high, where guessing mid-gap is 26% off. Any that it didn't find in the gap (5) count as at its edge. That passed our mark. The tests of the method as it's run here weren't blind: the calculation, and our rules for which values count, were refined after results on those cases had been seen, though nothing was fitted to them. Formation energies were checked only for 8 interstitial 3d metals in Si, and were 0.43 eV (16%) from measured ones on average, and mostly too low.", "formation_energies": "They are VASP's, all lowered by 0.03 eV, which is our DFT code's difference from it on single points at a charge of −1, each with its own elements. That is because VASP's PAW files here are lighter."}, "values": {"host_band_gap_in_HSE06_eV": 5.77, "stable_charges": [2, 1, 0, -1, -2, -3, -4], "transition_levels": [{"charges": "+2/+1", "above_valence_band_eV": 0.08, "below_conduction_band_eV": 5.69}, {"charges": "+1/0", "above_valence_band_eV": 0.76, "below_conduction_band_eV": 5.0}, {"charges": "0/-1", "above_valence_band_eV": 1.77, "below_conduction_band_eV": 4.0}, {"charges": "-1/-2", "above_valence_band_eV": 2.99, "below_conduction_band_eV": 2.78}, {"charges": "-2/-3", "above_valence_band_eV": 4.05, "below_conduction_band_eV": 1.72}, {"charges": "-3/-4", "above_valence_band_eV": 4.57, "below_conduction_band_eV": 1.2}], "formation_energy_with_fermi_level_at_valence_band_top_eV": {"+2": 6.86, "+1": 6.94, "0": 7.7, "-1": 9.47, "-2": 12.46, "-3": 16.51, "-4": 21.08}, "formation_energy_with_fermi_level_in_mid_gap_eV": 6.59, "growth_for_these_energies": {"favours_the_defect": "most", "chemical_potentials_from_elements_at_0_K_eV": {"Pd": -0.28, "Si": -1.6}, "in_equilibrium_with": ["N₂ gas at 1000 K and 1 bar", "solid Pd₃Si from the Materials Project"]}, "unpaired_electrons": {"+2": 0, "+1": 1, "0": null, "-1": null, "-2": null, "-3": 1, "-4": 0}, "capture_of_a_carrier": {"charge_before": -2, "captures": "hole", "zero_phonon_line_eV": 2.99, "relaxation_energy_eV": 0.7, "mean_phonon_energy_meV": 85, "huang_rhys_factor": 8.2, "classical_barrier_to_nonradiative_capture_eV": 1.87, "emission_peak_if_radiative_eV": 2.29, "emission_width_at_300_K_eV": 0.6}}, "bader_charges": {"method": "Bader's partition of r²SCAN's density in our DFT code, on VASP's structures and spins, in units of e. They are usually much smaller than formal charges.", "by_the_cell's_charge": {"+2": {"guest": 1.17, "atom_that_it_replaces": 3.22, "nearest_neighbours": [{"element": "N", "count": 4, "mean_charge": -1.72, "in_the_perfect_crystal": -2.41}]}, "+1": {"guest": 1.12, "atom_that_it_replaces": 3.22, "nearest_neighbours": [{"element": "N", "count": 4, "mean_charge": -1.81, "in_the_perfect_crystal": -2.41}]}, "0": {"guest": 1.04, "atom_that_it_replaces": 3.22, "nearest_neighbours": [{"element": "N", "count": 4, "mean_charge": -1.93, "in_the_perfect_crystal": -2.41}]}, "−1": {"guest": 0.95, "atom_that_it_replaces": 3.22, "nearest_neighbours": [{"element": "N", "count": 4, "mean_charge": -2.06, "in_the_perfect_crystal": -2.41}]}, "−2": {"guest": 0.76, "atom_that_it_replaces": 3.22, "nearest_neighbours": [{"element": "N", "count": 4, "mean_charge": -2.18, "in_the_perfect_crystal": -2.41}]}, "−3": {"guest": 0.28, "atom_that_it_replaces": 3.22, "nearest_neighbours": [{"element": "Si", "count": 1, "mean_charge": 3.08, "in_the_perfect_crystal": 3.22}, {"element": "N", "count": 4, "mean_charge": -2.22, "in_the_perfect_crystal": -2.41}]}, "−4": {"guest": -0.14, "atom_that_it_replaces": 3.22, "nearest_neighbours": [{"element": "Si", "count": 2, "mean_charge": 3.06, "in_the_perfect_crystal": 3.22}, {"element": "N", "count": 4, "mean_charge": -2.26, "in_the_perfect_crystal": -2.41}]}}}, "second_code": {"method": "Our DFT code repeated the stable states in r²SCAN as single points on VASP's structures and spins, with its own PAW files and its own energies of the elements. It then searched each for a lower electronic state, with the spin free and the atoms held. The structures, the band edges, any change in a larger supercell and any hydrogen-like estimate are taken from the first calculation, so those aren't checked.", "levels_above_valence_band": {"(+2/+1)": {"VASP_eV": 0.08, "dft_eV": 0.08, "difference_as_percent_of_the_gap": 0.1}, "(+1/0)": {"VASP_eV": 0.76, "dft_eV": 0.77, "difference_as_percent_of_the_gap": 0.0}, "(0/−1)": {"VASP_eV": 1.77, "dft_eV": 1.75, "difference_as_percent_of_the_gap": -0.3}, "(−1/−2)": {"VASP_eV": 2.99, "dft_eV": 2.94, "difference_as_percent_of_the_gap": -0.8}, "(−2/−3)": {"VASP_eV": 4.05, "dft_eV": 4.04, "difference_as_percent_of_the_gap": -0.2}, "(−3/−4)": {"VASP_eV": 4.57, "dft_eV": 4.54, "difference_as_percent_of_the_gap": -0.5}}, "formation_energy_from_the_elements_in_mid_gap": {"VASP_eV": 7.94, "dft_eV": 7.91, "difference_as_percent": -0.3}, "search_by_charge": {"+2": "It found no state more than 0.05 eV lower.", "+1": "It found no state more than 0.05 eV lower.", "0": "It found no state more than 0.05 eV lower.", "−1": "It found no state more than 0.05 eV lower.", "−2": "It found no state more than 0.05 eV lower.", "−3": "It found no state more than 0.05 eV lower.", "−4": "It found no state more than 0.05 eV lower."}}, "g0w0": {"method": "Our DFT code ran G₀W₀ from r²SCAN, without spin–orbit coupling, on the host's own cell, with a k-mesh of 5×2×2, and on the defect's closed shells, with the supercell's 84 sites and one k-point. A closed shell's quasiparticle gives the level with the atoms held, and our own code corrects that for the cell's size, taking its charge as a point. VASP's energy of the relaxation that follows is added where an electron leaves, and subtracted where one arrives. A level that takes several electrons at once is the mean of its steps. These levels weren't converged in the cell's size or checked against measurements, and a d or f level can depend strongly on the functional from which G₀W₀ starts.", "host's_gap_eV": 6.63, "levels": {"(+2/+1)": {"r²SCAN's_level_as_percent_of_HSE06's_gap": 1, "doubt": "Our DFT code warned of this quasiparticle, or it mixes several of r²SCAN's orbitals.", "G₀W₀'s_level_above_its_valence_band_eV": 0.03, "as_percent_of_its_gap": 1, "steps": [{"from_charge": 2, "to_charge": 1, "G₀W₀'s_level_with_the_atoms_held_eV": 0.24, "r²SCAN's_relaxation_energy_eV": 0.33, "change_in_a_larger_supercell_eV": 0.12}]}, "(−3/−4)": {"r²SCAN's_level_as_percent_of_HSE06's_gap": 79, "G₀W₀'s_level_above_its_valence_band_eV": 4.87, "as_percent_of_its_gap": 73, "steps": [{"from_charge": -4, "to_charge": -3, "G₀W₀'s_level_with_the_atoms_held_eV": 3.83, "r²SCAN's_relaxation_energy_eV": 1.02, "change_in_a_larger_supercell_eV": 0.03}]}}}}, "HSE06": {"method": {"name": "HSE06 supercell at one k-point, with the atoms relaxed from where r²SCAN left them after a search in PBEsol, and also from where the other hybrid did, and from its own state with a further hole, and corrected for its size, with r²SCAN's changes of energy in a larger supercell of 168 atoms", "program": "Our DFT code, after the semilocal runs in VASP 6.6.1, with our own scripts for the search, the relaxations and the size correction", "known_error": "As it's run here, against 33 measured levels of 4d and 5d metals on a site (21 in Si or Ge), this method was 0.12 eV off on average, or 10% of the gap (32% at worst), and mostly too high, where guessing mid-gap is 26% off. Any that it didn't find in the gap (6) count as at its edge. That passed our mark. The tests of the method as it's run here weren't blind: the calculation, and our rules for which values count, were refined after results on those cases had been seen, though nothing was fitted to them."}, "values": {"host_band_gap_eV": 5.77, "stable_charges": [1, 0, -1, -2, -3, -4], "transition_levels": [{"charges": "+1/0", "above_valence_band_eV": 0.38, "below_conduction_band_eV": 5.39}, {"charges": "0/-1", "above_valence_band_eV": 1.43, "below_conduction_band_eV": 4.34}, {"charges": "-1/-2", "above_valence_band_eV": 2.66, "below_conduction_band_eV": 3.1}, {"charges": "-2/-3", "above_valence_band_eV": 3.97, "below_conduction_band_eV": 1.79}, {"charges": "-3/-4", "above_valence_band_eV": 4.57, "below_conduction_band_eV": 1.2}], "capture_of_a_carrier": {"charge_before": -1, "captures": "electron", "zero_phonon_line_eV": 3.1, "relaxation_energy_eV": 0.7, "mean_phonon_energy_meV": 97, "huang_rhys_factor": 7.3, "classical_barrier_to_nonradiative_capture_eV": 2.05, "emission_peak_if_radiative_eV": 2.4, "emission_width_at_300_K_eV": 0.63}}}, "DD-RSH-CAM": {"method": {"name": "DD-RSH-CAM supercell at one k-point, with the atoms relaxed from where r²SCAN left them after a search in PBEsol, and also from where the other hybrid did, and from its own state with a further hole, and corrected for its size, with r²SCAN's changes of energy in a larger supercell of 168 atoms", "program": "Our DFT code, after the semilocal runs in VASP 6.6.1, with our own scripts for the search, the relaxations and the size correction", "known_error": "As it's run here, against 31 measured levels of 4d and 5d metals on a site (21 in Si or Ge), this method was 0.17 eV off on average, or 13% of the gap (32% at worst), and mostly too high, where guessing mid-gap is 25% off. Any that it didn't find in the gap (6) count as at its edge. That passed our mark. It gave no value for 2 more. The tests of the method as it's run here weren't blind: the calculation, and our rules for which values count, were refined after results on those cases had been seen, though nothing was fitted to them."}, "values": {"host_band_gap_eV": 6.87, "stable_charges": [2, 1, 0, -1, -2, -3, -4], "transition_levels": [{"charges": "+2/+1", "above_valence_band_eV": 0.07, "below_conduction_band_eV": 6.8}, {"charges": "+1/0", "above_valence_band_eV": 0.74, "below_conduction_band_eV": 6.13}, {"charges": "0/-1", "above_valence_band_eV": 1.63, "below_conduction_band_eV": 5.24}, {"charges": "-1/-2", "above_valence_band_eV": 3.15, "below_conduction_band_eV": 3.72}, {"charges": "-2/-3", "above_valence_band_eV": 4.9, "below_conduction_band_eV": 1.98}, {"charges": "-3/-4", "above_valence_band_eV": 5.47, "below_conduction_band_eV": 1.4}], "capture_of_a_carrier": {"charge_before": -1, "captures": "electron", "zero_phonon_line_eV": 3.72, "relaxation_energy_eV": 0.75, "mean_phonon_energy_meV": 100, "huang_rhys_factor": 7.5, "classical_barrier_to_nonradiative_capture_eV": 2.95, "emission_peak_if_radiative_eV": 2.97, "emission_width_at_300_K_eV": 0.66}}}}, "agreement": "The functionals r²SCAN, HSE06 and DD-RSH-CAM agree that this defect can turn positive (a donor level) or negative (an acceptor level), but not on its charges: in r²SCAN and DD-RSH-CAM it is stable at a charge of +2, +1, 0, −1, −2, −3 and −4; in HSE06 at +1, 0, −1, −2, −3 and −4. A level counts here however deep it is, and needn't dope the crystal. Of the levels that can be compared, (0/−1) differs most: r²SCAN, HSE06 and DD-RSH-CAM put it 31%, 25% and 24% of the way up their gaps, and differ by 7% of the gap. These results aren't independent: the hybrids start from r²SCAN's structures and spins, from each other's, or from their own with a further hole, and try no other charge, and r²SCAN takes HSE06's band edges.", "formation_energy_from_the_elements_in_mid_gap": {"about": "The guest comes from its element at 0 K, and any atom that it replaces returns to its own, so no compound limits their chemical potentials. The Fermi level is in the middle of HSE06's gap, and each method has its own lowest charge there. The elements have r²SCAN's structures and magnetic orders in each method, but for weak moments and moves worth under 0.05 eV, and any change that r²SCAN found in a larger supercell is added in each, unless the notes on HSE06 say otherwise. Unless it's noted otherwise, the r²SCAN and rev-vdW-DF2 values are VASP's, shifted by our DFT code's difference from it on single points in r²SCAN. The HSE06 value comes from the same code and supercells as its levels, with no dispersion forces. The rev-vdW-DF2 value comes from single points in VASP on r²SCAN's structures and spins, at each charge within 0.5 eV of the lowest in r²SCAN. HSE06's and rev-vdW-DF2's formation energies haven't been checked against measurements. The charge in mid-gap is −1 in r²SCAN, −2 in HSE06, −1 in rev-vdW-DF2. HSE06's value rests on elemental Pd, and a hybrid is poorly suited to a metal with partly filled d bands.", "r²SCAN": {"program": "VASP, shifted towards our DFT code", "charge": -1, "energy_eV": 7.91}, "HSE06": {"program": "our DFT code", "charge": -2, "energy_eV": 7.55, "by_charge_with_fermi_level_at_valence_band_top_eV": {"+1": 8.85, "0": 9.22, "−1": 10.65, "−2": 13.32, "−3": 17.29, "−4": 21.86}}, "rev-vdW-DF2": {"program": "VASP, shifted towards our DFT code", "charge": -1, "energy_eV": 7.89}, "agreement": {"on_the_sign": "they agree", "spread_eV": 0.36, "spread_as_percent_of_the_mean_size": 5}}, "explaining_quantities": {"about": "These are for the first supercell, and the charges that came out stable, except those whose energy is only an estimate. Each functional relaxes from the last one's structure, and stops once it's predicted to gain under 8 meV more (16 in r²SCAN, after its first step), so distances may be a few hundredths of an Å off its own minimum, or still the last one's. One k-point can split bonds that should be equal, by as much as 6% for a soft centre in a narrow gap, and so a splitting of that size doesn't show a real distortion. A guest's move off its site may be false too. Orbitals are Kohn–Sham ones at the supercell's one k-point, which misses the band edges, and count from that functional's own valence-band top with no correction for the cell's charge, so they aren't transition levels. The nearest atoms needn't all be bonded.", "host_band_edges_on_r²SCAN's_structure_with_the_mean_potentials_aligned": {"r²SCAN": {"valence_band_top_eV": 0.0, "conduction_band_bottom_eV": 4.98}, "HSE06": {"valence_band_top_eV": -0.69, "conduction_band_bottom_eV": 5.08}}, "host_static_permittivity_in_r²SCAN_principal_values": [7.8, 7.8, 7.8], "r²SCAN": {"moments_and_shares": "within VASP's atomic spheres", "nearest_atoms_of_the_replaced_atom_Å": {"N": [1.73, 1.73, 1.74, 1.74]}, "by_charge": {"+2": {"nearest_atoms_Å": {"N": [1.85, 1.96, 1.96, 1.99]}, "guest_off_its_site_Å": 0.26, "largest_move_of_a_host_atom_Å": 0.33, "the_cell's_moment_μB": 0, "highest_filled_orbital": {"eV": -0.37, "percent_on_the_guest": 4}, "lowest_empty_orbital": {"eV": -0.08, "percent_on_the_guest": 36}}, "+1": {"nearest_atoms_Å": {"N": [1.87, 1.98, 1.98, 2.01]}, "guest_off_its_site_Å": 0.3, "largest_move_of_a_host_atom_Å": 0.34, "the_cell's_moment_μB": 1, "moment_on_the_guest_μB": 0.35, "highest_filled_orbital": {"eV": -0.18, "percent_on_the_guest": 32}, "lowest_empty_orbital": {"eV": 0.4, "percent_on_the_guest": 45}}, "0": {"is_settled": false, "nearest_atoms_Å": {"N": [1.9, 1.97, 2.01, 2.07]}, "guest_off_its_site_Å": 0.28, "largest_move_of_a_host_atom_Å": 0.4, "the_cell's_moment_μB": 2, "moment_on_the_guest_μB": 0.81, "highest_filled_orbital": {"eV": 0.24, "percent_on_the_guest": 43}, "lowest_empty_orbital": {"eV": 1.01, "percent_on_the_guest": 51}}, "-1": {"is_settled": false, "nearest_atoms_Å": {"N": [1.97, 2.02, 2.02, 2.05]}, "guest_off_its_site_Å": 0.17, "largest_move_of_a_host_atom_Å": 0.32, "the_cell's_moment_μB": 3, "moment_on_the_guest_μB": 1.46, "highest_filled_orbital": {"eV": 0.85, "percent_on_the_guest": 50}, "lowest_empty_orbital": {"eV": 1.74, "percent_on_the_guest": 60}}, "-2": {"is_settled": false, "nearest_atoms_Å": {"N": [2.04, 2.04, 2.06, 2.08]}, "guest_off_its_site_Å": 0.22, "largest_move_of_a_host_atom_Å": 0.42, "the_cell's_moment_μB": 2, "moment_on_the_guest_μB": 1.16, "highest_filled_orbital": {"eV": 1.6, "percent_on_the_guest": 64}, "lowest_empty_orbital": {"eV": 2.62, "percent_on_the_guest": 71}}, "-3": {"nearest_atoms_Å": {"N": [2.02, 2.06, 2.16, 2.27], "Si": [2.35]}, "guest_off_its_site_Å": 0.5, "largest_move_of_a_host_atom_Å": 0.93, "the_cell's_moment_μB": 1, "moment_on_the_guest_μB": 0.55, "highest_filled_orbital": {"eV": 1.57, "percent_on_the_guest": 57}, "lowest_empty_orbital": {"eV": 2.72, "percent_on_the_guest": 68}}, "-4": {"nearest_atoms_Å": {"N": [2.04, 2.08, 2.28, 2.45], "Si": [2.28, 2.45]}, "guest_off_its_site_Å": 0.75, "largest_move_of_a_host_atom_Å": 1.07, "the_cell's_moment_μB": 0, "highest_filled_orbital": {"eV": 1.95, "percent_on_the_guest": 64}, "lowest_empty_orbital": {"eV": 5.3, "percent_on_the_guest": 32}}}}, "HSE06": {"moments_and_shares": "Hirshfeld's and Voronoi's, in our DFT code", "nearest_atoms_of_the_replaced_atom_Å": {"N": [1.73, 1.73, 1.74, 1.74]}, "by_charge": {"+1": {"nearest_atoms_Å": {"N": [1.83, 1.95, 1.96, 1.97]}, "guest_off_its_site_Å": 0.3, "largest_move_of_a_host_atom_Å": 0.31, "the_cell's_moment_μB": 1, "moment_on_the_guest_μB": 0.34, "highest_filled_orbital": {"eV": -0.3, "percent_on_the_guest": 9}, "lowest_empty_orbital": {"eV": 1.18, "percent_on_the_guest": 32}}, "0": {"nearest_atoms_Å": {"N": [1.88, 1.95, 1.98, 2.05]}, "guest_off_its_site_Å": 0.27, "largest_move_of_a_host_atom_Å": 0.37, "the_cell's_moment_μB": 2, "moment_on_the_guest_μB": 0.82, "highest_filled_orbital": {"eV": 0.08, "percent_on_the_guest": 25}, "lowest_empty_orbital": {"eV": 1.89, "percent_on_the_guest": 37}}, "-1": {"nearest_atoms_Å": {"N": [1.95, 2.0, 2.0, 2.03]}, "guest_off_its_site_Å": 0.15, "largest_move_of_a_host_atom_Å": 0.29, "the_cell's_moment_μB": 3, "moment_on_the_guest_μB": 1.53, "highest_filled_orbital": {"eV": 0.67, "percent_on_the_guest": 32}, "lowest_empty_orbital": {"eV": 2.67, "percent_on_the_guest": 45}}, "-2": {"nearest_atoms_Å": {"N": [2.03, 2.03, 2.04, 2.06]}, "guest_off_its_site_Å": 0.2, "largest_move_of_a_host_atom_Å": 0.4, "the_cell's_moment_μB": 2, "moment_on_the_guest_μB": 1.23, "highest_filled_orbital": {"eV": 1.41, "percent_on_the_guest": 42}, "lowest_empty_orbital": {"eV": 3.72, "percent_on_the_guest": 55}}, "-3": {"nearest_atoms_Å": {"N": [2.0, 2.05, 2.12, 2.25], "Si": [2.4]}, "guest_off_its_site_Å": 0.45, "largest_move_of_a_host_atom_Å": 0.89, "the_cell's_moment_μB": 1, "moment_on_the_guest_μB": 0.63, "highest_filled_orbital": {"eV": 1.71, "percent_on_the_guest": 42}, "lowest_empty_orbital": {"eV": 4.06, "percent_on_the_guest": 54}}, "-4": {"nearest_atoms_Å": {"N": [2.03, 2.05, 2.27, 2.46], "Si": [2.29, 2.49]}, "guest_off_its_site_Å": 0.74, "largest_move_of_a_host_atom_Å": 1.04, "the_cell's_moment_μB": 0, "highest_filled_orbital": {"eV": 2.08, "percent_on_the_guest": 47}, "lowest_empty_orbital": {"eV": 6.19, "percent_on_the_guest": 4}}}}, "DD-RSH-CAM": {"moments_and_shares": "Hirshfeld's and Voronoi's, in our DFT code", "nearest_atoms_of_the_replaced_atom_Å": {"N": [1.73, 1.74, 1.74, 1.74]}, "by_charge": {"+2": {"nearest_atoms_Å": {"N": [1.85, 1.93, 2.0, 2.0]}, "guest_off_its_site_Å": 0.16, "largest_move_of_a_host_atom_Å": 0.32, "the_cell's_moment_μB": 0, "moment_on_the_guest_μB": 0.28, "highest_filled_orbital": {"eV": -0.43, "percent_on_the_guest": 1}, "lowest_empty_orbital": {"eV": 1.92, "percent_on_the_guest": 18}}, "+1": {"nearest_atoms_Å": {"N": [1.85, 1.96, 1.97, 1.98]}, "guest_off_its_site_Å": 0.23, "largest_move_of_a_host_atom_Å": 0.29, "the_cell's_moment_μB": 1, "moment_on_the_guest_μB": 0.52, "highest_filled_orbital": {"eV": -0.34, "percent_on_the_guest": 4}, "lowest_empty_orbital": {"eV": 2.4, "percent_on_the_guest": 20}}, "0": {"nearest_atoms_Å": {"N": [1.87, 1.94, 1.97, 2.05]}, "guest_off_its_site_Å": 0.25, "largest_move_of_a_host_atom_Å": 0.36, "the_cell's_moment_μB": 2, "moment_on_the_guest_μB": 0.85, "highest_filled_orbital": {"eV": -0.07, "percent_on_the_guest": 6}, "lowest_empty_orbital": {"eV": 3.07, "percent_on_the_guest": 37}}, "-1": {"nearest_atoms_Å": {"N": [1.95, 2.0, 2.0, 2.02]}, "guest_off_its_site_Å": 0.13, "largest_move_of_a_host_atom_Å": 0.29, "the_cell's_moment_μB": 3, "moment_on_the_guest_μB": 1.63, "highest_filled_orbital": {"eV": 0.32, "percent_on_the_guest": 24}, "lowest_empty_orbital": {"eV": 3.9, "percent_on_the_guest": 47}}, "-2": {"nearest_atoms_Å": {"N": [2.03, 2.04, 2.04, 2.05]}, "guest_off_its_site_Å": 0.2, "largest_move_of_a_host_atom_Å": 0.41, "the_cell's_moment_μB": 2, "moment_on_the_guest_μB": 1.34, "highest_filled_orbital": {"eV": 1.21, "percent_on_the_guest": 36}, "lowest_empty_orbital": {"eV": 5.18, "percent_on_the_guest": 57}}, "-3": {"nearest_atoms_Å": {"N": [2.02, 2.07, 2.14, 2.27], "Si": [2.45]}, "guest_off_its_site_Å": 0.4, "largest_move_of_a_host_atom_Å": 0.85, "the_cell's_moment_μB": 1, "moment_on_the_guest_μB": 0.73, "highest_filled_orbital": {"eV": 1.63, "percent_on_the_guest": 41}, "lowest_empty_orbital": {"eV": 5.71, "percent_on_the_guest": 54}}, "-4": {"nearest_atoms_Å": {"N": [2.04, 2.04, 2.31, 2.5], "Si": [2.26]}, "guest_off_its_site_Å": 0.74, "largest_move_of_a_host_atom_Å": 1.01, "the_cell's_moment_μB": 0, "highest_filled_orbital": {"eV": 2.23, "percent_on_the_guest": 47}, "lowest_empty_orbital": {"eV": 7.31, "percent_on_the_guest": 2}}}}}, "structure": {"host": {"relaxed_in": "r²SCAN", "relaxed_by": "our DFT code", "cell": {"a": 7.606, "c": 2.906}, "sites": [["Si", "6h", 0.1754, 0.406, 0.25], ["N", "2c", "1/3", "2/3", 0.25], ["N", "6h", 0.3303, 0.2991, 0.25]], "starting_structure": "a measured one from the Crystallography Open Database"}, "defect_in_r²SCAN": {"supercell_vectors_Å": [[3.803, -6.587, 5.812], [-7.606, 0.0, 5.812], [-3.803, -6.587, -5.812]], "the_16_nearest_atoms_from_the_guest_by_charge_Å": {"+2": [["N", 0.43, 1.79, 0.21], ["N", -0.66, -0.94, -1.58], ["N", -0.64, -0.86, 1.64], ["N", 1.83, -0.78, 0.07], ["N", -2.28, 1.43, 0.07], ["Si", -1.08, 2.7, 0.09], ["Si", 0.18, -0.22, -2.91], ["Si", 0.19, -0.21, 3.02], ["Si", 2.12, 2.3, 0.08], ["Si", -2.15, -1.78, -1.41], ["Si", -2.12, -1.76, 1.52], ["N", 0.37, 1.51, -2.77], ["Si", 2.59, -1.33, -1.42], ["Si", 2.59, -1.33, 1.56], ["N", 0.36, 1.52, 2.94], ["N", -2.08, -2.68, 0.06]], "+1": [["N", 0.49, 1.8, -0.13], ["N", -0.62, -1.01, 1.58], ["N", -0.63, -0.93, -1.63], ["N", 1.85, -0.79, -0.04], ["N", -2.22, 1.38, -0.04], ["Si", -1.02, 2.66, -0.05], ["Si", 0.2, -0.29, 2.91], ["Si", 0.22, -0.23, -2.97], ["Si", 2.16, 2.27, -0.06], ["Si", -2.1, -1.84, 1.43], ["Si", -2.09, -1.82, -1.5], ["N", 0.39, 1.45, 2.79], ["Si", 2.61, -1.35, 1.43], ["Si", 2.61, -1.35, -1.51], ["N", 0.41, 1.5, -2.92], ["N", -2.07, -2.74, -0.04]], "0, not settled": [["N", 0.46, 1.83, -0.26], ["N", -0.64, -1.0, 1.57], ["N", 1.84, -0.8, -0.1], ["N", -0.71, -0.79, -1.78], ["N", -2.27, 1.44, -0.11], ["Si", 0.18, -0.26, 2.85], ["Si", -1.02, 2.68, -0.14], ["Si", 0.18, -0.18, -3.06], ["Si", -2.11, -1.8, 1.37], ["Si", 2.1, 2.3, -0.14], ["N", 0.37, 1.48, 2.73], ["Si", -2.08, -1.75, -1.6], ["Si", 2.61, -1.31, 1.36], ["Si", 2.58, -1.31, -1.57], ["N", -2.06, -2.68, -0.12], ["N", 0.4, 1.55, -3.03]], "-1, not settled": [["N", 0.37, 1.93, 0.01], ["N", -0.75, -0.78, 1.7], ["N", -0.77, -0.74, -1.71], ["N", 1.88, -0.82, 0.0], ["N", -2.43, 1.64, 0.0], ["Si", 0.14, -0.12, -2.95], ["Si", 0.13, -0.14, 2.95], ["Si", -1.09, 2.76, 0.0], ["Si", -2.14, -1.67, 1.48], ["Si", 1.99, 2.37, -0.01], ["Si", -2.14, -1.66, -1.5], ["Si", 2.58, -1.25, 1.46], ["Si", 2.58, -1.26, -1.46], ["N", 0.31, 1.59, 2.9], ["N", -2.11, -2.58, -0.01], ["N", 0.34, 1.61, -2.89]], "-2, not settled": [["N", -0.78, -0.49, 1.82], ["N", -0.82, -0.43, -1.82], ["N", 1.97, -0.61, 0.0], ["N", 0.42, 2.04, 0.01], ["Si", -2.08, -1.45, 1.51], ["Si", -2.08, -1.44, -1.52], ["Si", 0.19, 0.1, -2.97], ["Si", 0.2, 0.07, 2.98], ["N", -2.38, 1.84, 0.0], ["Si", -0.99, 2.9, 0.0], ["N", -2.02, -2.36, -0.01], ["Si", 2.65, -1.04, 1.45], ["Si", 2.65, -1.05, -1.46], ["Si", 1.99, 2.52, 0.0], ["N", 0.38, 1.79, 2.95], ["N", 1.78, -0.6, -2.92]], "-3": [["N", 1.93, -0.38, 0.45], ["N", -1.5, 0.18, -1.39], ["N", 0.28, 2.1, 0.4], ["N", -0.87, -0.29, 2.07], ["Si", -0.01, 0.31, -2.33], ["Si", 2.51, -0.87, -1.03], ["Si", -2.34, -1.25, -1.06], ["N", 1.62, -0.45, -2.49], ["N", -2.18, -2.2, 0.4], ["Si", -2.18, -1.26, 1.91], ["N", 0.25, 2.03, -2.51], ["Si", -1.11, 3.01, 0.42], ["Si", 1.84, 2.65, 0.42], ["Si", 2.53, -0.87, 1.89], ["N", -2.55, 2.03, 0.43], ["Si", 0.04, 0.22, 3.31]], "-4": [["N", -1.4, 0.52, -1.38], ["N", 1.99, -0.22, 0.55], ["Si", 0.15, 0.53, -2.22], ["N", -0.71, -0.11, 2.17], ["N", 0.43, 2.34, 0.57], ["Si", -2.05, -1.01, -0.89], ["Si", 2.63, -0.66, -0.91], ["N", -2.13, -2.04, 0.58], ["N", 1.81, -0.2, -2.39], ["Si", -2.03, -1.06, 2.03], ["N", 0.41, 2.25, -2.39], ["N", -2.4, 2.27, 0.56], ["Si", 2.65, -0.66, 1.98], ["Si", -0.94, 3.23, 0.55], ["Si", 0.19, 0.44, 3.41], ["Si", -2.95, 1.54, -0.96]]}}}, "notes": {"on all the methods": ["Charges from +2 to −4 were calculated, in a supercell of 84 atoms whose images lie 9.6 Å apart. There, at one mean-value k-point, away from Γ, VASP relaxed 102 defect structures with PBEsol, and then, with r²SCAN, the best at each charge that the defect held. A relaxation stops, often at its first step in the second functional, once it is predicted to gain under 4 meV more in the first or 8 meV in the second (16 after its first step), and that gain is counted. One that runs out of steps may have up to 50 meV left. The size correction (after Kumagai and Oba) uses a static permittivity of 7.7 to 7.8 by axis. Of the structures in PBEsol, 52 began from random distortions, at charges of +2, +1, 0, −1, −2, −3 and −4. Where PBEsol left other forms near the best there, the lowest few were relaxed in r²SCAN too. Last, eleven in PBEsol began from the best structure of a nearby charge. That stage found no clearly lower state that is counted.", "Only the nearest neighbours are listed, so longer bonds may be left out.", "Every value leaves out spin–orbit coupling, which in r²SCAN hardly changes the host's gap.", "The host was relaxed with its symmetry kept. On a coarser k-mesh that both codes took, VASP's gap with the supercell's PAW files differs from our DFT code's in HSE06 by −0.003 eV (−0.1%), and in DD-RSH-CAM by +0.005 eV (+0.1%).", "DD-RSH-CAM's share of exact exchange comes from the electronic permittivity in r²SCAN, and wasn't made self-consistent. Fitted to the screening in the random-phase approximation on r²SCAN's bands, its inverse range is 1.46 Å⁻¹.", "The search can still miss a lower structure. In 91 settled defects of a random sample, twelve further random starting structures at each charge that they held lowered the least energy at some Fermi level by over 0.1 eV in 11, in r²SCAN's first supercell. The median of those falls was 0.4 eV (17% of the gap), and the largest 1.9 eV. Counting unstable charges too, 27 of 424 states fell by over 0.1 eV. This record's values include no such further random structures.", "To scale any error here, 0.1 eV is 1.7% of this crystal's gap in HSE06. The tests and other runs of ours that the methods' notes cite mostly used earlier builds of the programs."], "on r²SCAN": ["Aligned by the mean electrostatic potential, HSE06's valence-band top lies 0.69 eV below r²SCAN's, and its conduction-band bottom 0.10 eV above r²SCAN's, whose gap is 4.98 eV with the supercell's settings. Unless it is said below, a deep level stays put while those edges move, so its depth changes by that edge's shift.", "With r²SCAN, VASP also relaxed the states that are stable or nearly so in a larger supercell, of 168 atoms whose images lie 13.2 Å apart, and corrected them likewise. That changed their energies by −0.12 eV at +2, 0.00 eV at +1, +0.01 eV at 0, −0.02 eV at −1, −0.02 eV at −2, +0.05 eV at −3 and +0.08 eV at −4. The results include those changes, while the structures and the relaxation that follows a capture are the first cell's. Any other charge takes the change of the nearest one that was repeated. Counting from the valence-band top, the first cell alone gave (+1/0) at 0.76 eV; (0/−1) at 1.80 eV; (−1/−2) at 2.99 eV; (−2/−3) at 3.98 eV; (−3/−4) at 4.54 eV. A still larger cell might move (+2/+1) by up to as much again, either way.", "At a charge of −2, with two unpaired electrons and 68% of the atoms' spin on one Pd, it has 4 N at 2.04 to 2.08 Å, where Si had 4 N at 1.73 Å. At a charge of −3, with one unpaired electron and 68% of the atoms' spin on one Pd, it has 4 N at 2.02 to 2.27 Å and 1 Si at 2.35 Å, where Si had 4 N at 1.73 Å, and lies 0.5 Å off the site, and one N atom has moved 0.9 Å away from the defect's site. At a charge of −1, with three unpaired electrons and 59% of the atoms' spin on one Pd, it has 4 N at 1.97 to 2.05 Å, where Si had 4 N at 1.73 Å. At a charge of 0, with two unpaired electrons and 49% of the atoms' spin on one Pd, it has 4 N at 1.90 to 2.07 Å, where Si had 4 N at 1.73 Å, and lies 0.3 Å off the site. At a charge of −4, it has 4 N at 2.04 to 2.45 Å and 2 Si at 2.28 to 2.45 Å, where Si had 4 N at 1.73 Å, and lies 0.8 Å off the site, and one N atom has moved 1.1 Å away from the defect's site.", "At a charge of −2 the defect can capture a hole from the valence-band top, which frees 2.99 eV. The atoms then move, by 2.5 amu^½ Å in mass-weighted distance, and give 0.70 eV to phonons, so the emission peaks at 2.29 eV. Of that relaxation, 0.23 eV is the correction for the cell's size, mostly for the ions' polarisation beyond it. The motion and its forces are only those within the cell. By the forces that set off that motion, the phonons' mean energy is 85 meV, and so the Huang–Rhys factor is 8.2. That makes the band 0.58 eV wide at half its height in the cold, and 0.60 eV at 300 K. The two states' parabolas cross 1.9 eV up, which is the classical barrier to capture without light. Any error in HSE06's gap passes into these energies. Stiff modes rule the phonons' mean energy, so the Huang–Rhys factor is a lower bound. This isn't the light of a transition within Pd's own d or f shells, which wasn't calculated. The hole is taken from its band's edge, though by this method it first traps itself in this crystal, by 0.16 eV, which would lower the zero-phonon line by as much. In our tests of an earlier version of this method in GaN, emission peaks were 0.15 to 0.9 eV too low, or 4 to 26% of its gap.", "Where Pd has a partly filled d or f shell, its levels are less sure, since r²SCAN misplaces such a shell. The spin isn't settled, since in the first supercell, with no unpaired electrons the charge of 0 lies only about 0.10 eV higher than with two; and with one unpaired electron the charge of −1 lies only about 0.06 eV higher than with three; and with no unpaired electrons the charge of −2 lies only about 0.14 eV higher than with two. That near the valence-band top, and at so high a charge, (+2/+1) may not lie in the gap at all, given the error of the correction for the cell's size.", "N₂ is taken as no richer than at 1000 K and 1 bar, and all else is at 0 K. With the Fermi level less than 0.50 eV below the conduction-band bottom its energy is below zero, so it would form until it had pushed the Fermi level back.", "The size correction reaches 3.6 eV in the first supercell, so the energy at a charge of −3 and −4 is less sure. The level (+2/+1) lies inside r²SCAN's own valence band, and would leave the gap if it moved with that edge to HSE06's. By this method, the last hole at a charge of +2 is bound hardly more deeply, if at all, than one that traps itself in the perfect crystal, which gains 0.16 eV with its self-interaction avoided. So it may belong or pass to the host, and that charge may not be stable. Its structure at a charge of +2 and +1 isn't described here, and may differ by bonds that are broken or made. HSE06 often makes so wide a gap too narrow, by a few tenths of an eV or, in the widest, by over 2 eV, so levels may lie further from one edge or both than is given, and one just inside the true gap may be missed. The edges' error also passes into the formation energies of charged states, and of those with a shallow or localised carrier.", "The chemical potentials rest on energies at 0 K in r²SCAN, by our DFT code, of the elements, the host and any competing phases, each relaxed within its symmetry and searched for lower magnetic states in small cells. Those phases were picked from lists of known and predicted crystals by earlier calculations and learned potentials' estimates, so one may have been missed. Unmeasured cells that seem to be only the host with a little of the guest weren't counted."], "on HSE06": ["Our DFT code then relaxed the perfect cell and twelve of the defect's structures in HSE06, on the same lattice. The perfect cell's atoms hardly moved. The valence-band top and the gap of 5.77 eV are HSE06's by our DFT code for the crystal's own cell, whose atoms were relaxed likewise, but on a k-mesh and with its symmetry kept. That hardly changed the gap.", "At each structure's end our DFT code searched for a lower electronic state, with the net spin free. The atoms were held in that search, so it can miss a state that is lower only once they have moved. For the states that count it found none more than 0.03 eV lower.", "At a charge of +2 the defect was also relaxed from the structure and spin that it first had in DD-RSH-CAM, which gave no clearly lower state that it holds tightly. At a charge of 0 the defect was also relaxed from this hybrid's state at a charge of −1, with a further hole put on another N nearby, which gave no clearly lower state with that hole trapped.", "With r²SCAN, VASP also relaxed the states that are stable or nearly so in a larger supercell, of 168 atoms whose images lie 13.2 Å apart, and corrected them likewise. That changed their energies by −0.12 eV at +2, 0.00 eV at +1, +0.01 eV at 0, −0.02 eV at −1, −0.02 eV at −2, +0.05 eV at −3 and +0.08 eV at −4. HSE06 wasn't run in that cell, and its energies at those charges are given the same changes. A still larger cell might move a level by up to as much again, either way. Any other charge takes the change of the nearest one that was repeated.", "As the Fermi level rises through the gap, the defect's charge goes from +1 to 0, then −1, then −2, then −3, then −4. (+1/0) lies 0.38 eV above the valence-band top and 5.39 eV below the conduction-band bottom. (0/−1) lies 1.43 eV above the valence-band top and 4.34 eV below the conduction-band bottom. (−1/−2) lies 2.66 eV above the valence-band top and 3.10 eV below the conduction-band bottom. (−2/−3) lies 3.97 eV above the valence-band top and 1.79 eV below the conduction-band bottom. (−3/−4) lies 4.57 eV above the valence-band top and 1.20 eV below the conduction-band bottom.", "Counting from the valence-band top, the study from r²SCAN's energies, in the same gap, has (+2/+1) at 0.08 eV; (+1/0) at 0.76 eV; (0/−1) at 1.77 eV; (−1/−2) at 2.99 eV; (−2/−3) at 4.05 eV; (−3/−4) at 4.57 eV.", "At a charge of −2, with two unpaired electrons and 61% of the atoms' spin on one Pd, it has 4 N at 2.03 to 2.06 Å, where Si had 4 N at 1.73 Å. At a charge of −1, with three unpaired electrons and 51% of the atoms' spin on one Pd, it has 4 N at 1.95 to 2.03 Å, where Si had 4 N at 1.73 Å. At a charge of −3, with one unpaired electron and 63% of the atoms' spin on one Pd, it has 4 N at 2.00 to 2.25 Å and 1 Si at 2.40 Å, where Si had 4 N at 1.73 Å, and lies 0.4 Å off the site, and one N atom has moved 0.9 Å away from the defect's site. At a charge of 0, with two unpaired electrons and 41% of the atoms' spin on one Pd, it has 4 N at 1.88 to 2.05 Å, where Si had 4 N at 1.73 Å, and lies 0.3 Å off the site. At a charge of −4, it has 4 N at 2.03 to 2.46 Å and 1 Si at 2.29 Å, where Si had 4 N at 1.73 Å, and lies 0.7 Å off the site, and one N atom has moved 1.0 Å away from the defect's site.", "The defect's own relaxation in HSE06 gained 0.12 eV at +2, 0.04 eV at +1, 0.03 eV at 0, 0.02 eV at −1, 0.01 eV at −2, 0.04 eV at −3 and 0.03 eV at −4.", "At a charge of −1 the defect can capture an electron from the conduction-band bottom, which frees 3.10 eV. The atoms then move, by 2.2 amu^½ Å in mass-weighted distance, and give 0.70 eV to phonons, so the emission peaks at 2.40 eV. Of that relaxation, 0.24 eV is the correction for the cell's size, mostly for the ions' polarisation beyond it. The motion and its forces are only those within the cell. By the forces that set off that motion, the phonons' mean energy is 97 meV, and so the Huang–Rhys factor is 7.3. That makes the band 0.62 eV wide at half its height in the cold, and 0.63 eV at 300 K. The two states' parabolas cross 2.0 eV up, which is the classical barrier to capture without light. Any error in HSE06's gap passes into these energies. Stiff modes rule the phonons' mean energy, so the Huang–Rhys factor is a lower bound. This isn't the light of a transition within Pd's own d or f shells, which wasn't calculated. This hybrid's light, as it's calculated here, wasn't checked against measurement.", "Where Pd has a partly filled d or f shell, its levels are less sure, since its starting structures and spins come from semilocal functionals, and a hybrid too can misplace such a shell.", "HSE06 often makes so wide a gap too narrow, by a few tenths of an eV or, in the widest, by over 2 eV, so levels may lie further from one edge or both than is given, and one just inside the true gap may be missed.", "The search can miss holes that are trapped on separate anions, and the hybrid was given a further start for them only where its notes say so, on one choice of atoms. So a state with several holes may lie lower than any here, by some tenths of an eV or more, which would move or add levels on the valence band's side.", "A further hole began with its spin parallel to the others. "], "on DD-RSH-CAM": ["Our DFT code then relaxed the perfect cell and twelve of the defect's structures in DD-RSH-CAM, on the same lattice. The perfect cell's atoms moved by up to 0.01 Å, which gained 0.00 eV, and the defect's structures were given the same moves beforehand. The valence-band top and the gap of 6.87 eV are DD-RSH-CAM's by our DFT code for the crystal's own cell, whose atoms were relaxed likewise, but on a k-mesh and with its symmetry kept. That hardly changed the gap. DD-RSH-CAM's share of exact exchange falls from 100% at short range to 25% at long range, which is the inverse of the crystal's electronic permittivity, and is half way between at 0.3 Å.", "At each structure's end our DFT code searched for a lower electronic state, with the net spin free. The atoms were held in that search, so it can miss a state that is lower only once they have moved. At a charge of +2 the state that counts is that search's, with opposed moments and no net spin, and lies 0.24 eV below the state with no net spin from which the search began, which is part of its gain on relaxing.", "At a charge of +2 the defect was also relaxed from the structure and spin that it first had in HSE06, which gave no clearly lower state that it holds tightly. At a charge of 0 the defect was also relaxed from this hybrid's state at a charge of −1, with a further hole put on another N nearby, which gave no clearly lower state with that hole trapped.", "With r²SCAN, VASP also relaxed the states that are stable or nearly so in a larger supercell, of 168 atoms whose images lie 13.2 Å apart, and corrected them likewise. That changed their energies by −0.12 eV at +2, 0.00 eV at +1, +0.01 eV at 0, −0.02 eV at −1, −0.02 eV at −2, +0.05 eV at −3 and +0.08 eV at −4. DD-RSH-CAM wasn't run in that cell, and its energies at those charges are given the same changes. A still larger cell might move a level by up to as much again, either way. Any other charge takes the change of the nearest one that was repeated.", "As the Fermi level rises through the gap, the defect's charge goes from +2 to +1, then 0, then −1, then −2, then −3, then −4. (+2/+1) lies 0.07 eV above the valence-band top and 6.80 eV below the conduction-band bottom. (+1/0) lies 0.74 eV above the valence-band top and 6.13 eV below the conduction-band bottom. (0/−1) lies 1.63 eV above the valence-band top and 5.24 eV below the conduction-band bottom. (−1/−2) lies 3.15 eV above the valence-band top and 3.72 eV below the conduction-band bottom. (−2/−3) lies 4.90 eV above the valence-band top and 1.98 eV below the conduction-band bottom. (−3/−4) lies 5.47 eV above the valence-band top and 1.40 eV below the conduction-band bottom.", "Counting from the valence-band top, the study from r²SCAN's energies, in HSE06's gap of 5.8 eV, has (+2/+1) at 0.08 eV; (+1/0) at 0.76 eV; (0/−1) at 1.77 eV; (−1/−2) at 2.99 eV; (−2/−3) at 4.05 eV; (−3/−4) at 4.57 eV. That puts (+2/+1) 5.69 eV, (+1/0) 5.00 eV, (0/−1) 4.00 eV, (−1/−2) 2.78 eV, (−2/−3) 1.72 eV and (−3/−4) 1.20 eV below HSE06's conduction-band bottom.", "At a charge of −2, with two unpaired electrons and 67% of the atoms' spin on one Pd, it has 4 N at 2.04 Å, where Si had 4 N at 1.73 Å. At a charge of −1, with three unpaired electrons and 54% of the atoms' spin on one Pd, it has 4 N at 1.95 to 2.02 Å, where Si had 4 N at 1.73 Å. At a charge of −3, with one unpaired electron and 72% of the atoms' spin on one Pd, it has 4 N at 2.02 to 2.27 Å and 1 Si at 2.45 Å, where Si had 4 N at 1.73 Å, and lies 0.4 Å off the site, and one N atom has moved 0.8 Å away from the defect's site. At a charge of 0, with two unpaired electrons and 43% of the atoms' spin on one Pd, it has 4 N at 1.87 to 2.05 Å, where Si had 4 N at 1.73 Å, and lies 0.3 Å off the site. At a charge of −4, it has 3 N at 2.04 to 2.31 Å and 1 Si at 2.26 Å, where Si had 4 N at 1.73 Å (of which 1 N is now 2.50 Å away), and lies 0.7 Å off the site, and one N atom has moved 1.0 Å away from the defect's site.", "The defect's own relaxation in DD-RSH-CAM gained 0.43 eV at +2, 0.09 eV at +1, 0.05 eV at 0, 0.03 eV at −1, 0.02 eV at −2, 0.12 eV at −3 and 0.09 eV at −4.", "At a charge of −1 the defect can capture an electron from the conduction-band bottom, which frees 3.72 eV. The atoms then move, by 2.1 amu^½ Å in mass-weighted distance, and give 0.75 eV to phonons, so the emission peaks at 2.97 eV. Of that relaxation, 0.25 eV is the correction for the cell's size, mostly for the ions' polarisation beyond it. The motion and its forces are only those within the cell. By the forces that set off that motion, the phonons' mean energy is 100 meV, and so the Huang–Rhys factor is 7.5. That makes the band 0.64 eV wide at half its height in the cold, and 0.66 eV at 300 K. The two states' parabolas cross 3.0 eV up, which is the classical barrier to capture without light. Any error in DD-RSH-CAM's gap passes into these energies. Stiff modes rule the phonons' mean energy, so the Huang–Rhys factor is a lower bound. This isn't the light of a transition within Pd's own d or f shells, which wasn't calculated. This hybrid's light, as it's calculated here, wasn't checked against measurement.", "Where Pd has a partly filled d or f shell, its levels are less sure, since its starting structures and spins come from semilocal functionals, and a hybrid too can misplace such a shell. That near the valence-band top, and at so high a charge, (+2/+1) may not lie in the gap at all, given the error of the correction for the cell's size.", "In the study in r²SCAN, the last hole at a charge of +2 is bound hardly more deeply, if at all, than one that traps itself in the perfect crystal, which gains 0.16 eV with its self-interaction avoided. So it may belong or pass to the host, and that charge may not be stable.", "The search can miss holes that are trapped on separate anions, and the hybrid was given a further start for them only where its notes say so, on one choice of atoms. So a state with several holes may lie lower than any here, by some tenths of an eV or more, which would move or add levels on the valence band's side.", "A further hole began with its spin parallel to the others. "]}, "run_times": ["HSE06 single point, with a search for lower states, in our DFT code (84 atoms): 217 s on 8 vCPUs (AMD EPYC).", "HSE06 relaxation, with a search for lower states, in our DFT code, 12 runs (84 atoms): 79 to 2,811 s each on 8 vCPUs (AMD EPYC, Intel Xeon).", "HSE06 band edges of the host in our DFT code (14 atoms): 9 s on 16 vCPUs (AMD EPYC).", "HSE06 relaxation of the host's own cell in our DFT code (14 atoms): 15 s on 8 vCPUs (AMD EPYC).", "HSE06 band edges of the host in our DFT code (14 atoms): 36 s on 8 vCPUs (Intel Xeon).", "DD-RSH-CAM single point, with a search for lower states, in our DFT code (84 atoms): 264 s on 8 vCPUs (AMD EPYC).", "DD-RSH-CAM relaxation, with a search for lower states, in our DFT code, 12 runs (84 atoms): 142 to 5,346 s each on 8 vCPUs (AMD EPYC, Intel Xeon).", "DD-RSH-CAM band edges of the host in our DFT code (14 atoms): 12 s on 16 vCPUs (AMD EPYC).", "DD-RSH-CAM relaxation of the host's own cell in our DFT code (14 atoms): 55 s on 8 vCPUs (Intel Xeon).", "DD-RSH-CAM band edges of the host in our DFT code (14 atoms): 49 s on 8 vCPUs (Intel Xeon).", "HSE06 relaxation, with a search for lower states, in our DFT code (84 atoms): 46 s on one H200.", "HSE06 single point, with a search for lower states, in our DFT code (84 atoms): 21 s on one H200.", "DD-RSH-CAM relaxation, with a search for lower states, in our DFT code (84 atoms): 72 s on one H200.", "DD-RSH-CAM single point, with a search for lower states, in our DFT code (84 atoms): 36 s on one H100.", "HSE06 single point of a reference in our DFT code, 2 runs (1 to 2 atoms): 13 to 34 s each on 8 vCPUs (AMD EPYC, Intel Xeon).", "r²SCAN single point, with a search for lower states, in our DFT code, 8 runs (84 atoms): 31 to 114 s each on 8 vCPUs (AMD EPYC, Intel Xeon).", "r²SCAN single point of a reference in our DFT code, 2 runs (1 to 2 atoms): 3 s each on 8 vCPUs (AMD EPYC).", "G₀W₀ of the host in our DFT code (14 atoms): 8 s on 16 vCPUs (AMD EPYC).", "G₀W₀ of a doped supercell in our DFT code, 2 runs (84 atoms): 42 to 50 s each on 16 vCPUs (AMD EPYC, Intel Xeon)."]}